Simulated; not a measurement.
{"stack_from_the_bottom_up": "Cu(111) | Al3-terminated Al2Ca(111)", "subject": "The electrical resistance and the adhesion of a clean, sharp join of two conductors, as at the floor of a via in a chip's wiring.", "series": ["Sharp joins with Cu(111) (what changes is the other conductor, and with it the match of the lattices)", "Sharp joins with Al3-terminated Al2Ca(111) (what changes is the other conductor, and with it the match of the lattices)"], "method": {"structure": "Plane-wave PAW r²SCAN in our DFT code, at 0 K, with a smooth cutoff centred on 450 eV and no spin–orbit coupling. The slab has 153 atoms and 108 Å², with vacuum beyond it and a dipole correction. Its crystals share one plane lattice, at which each bulk was relaxed along the normal. Each lead's outer planes keep that bulk's spacing, and the upper ones move as one block. The rest was relaxed with 8 k-points in the plane and 0.2 eV of Gaussian smearing, without spin.", "search": "The learned potentials PET-MAD-XS and PET-MAD proposed forms, in 360 relaxations and short anneals. Those varied each crystal's translation and twin, and the number of each lead's atoms at its face (by whole formula units), which come from or go to its bulk. 2 of 2 independent searches ended within 0.01 J/m² of PET-MAD's lowest. r²SCAN relaxed 5 forms, and the lowest that kept both leads' crystals whole is given, whose start PET-MAD had put 0.13 J/m² over its own. The faces, their terminations and orientation, and the repeat were chosen, and not searched. The interfaces were kept sharp, so mixing and reaction weren't tried.", "resistance": "Landauer transmission at zero bias between two semi-infinite perfect crystals, from plane-wave PAW DFT in our DFT code, in r²SCAN, PBEsol and LAK (the meta-GGA of Lebeda, Aschebrock and Kümmel), all on one structure. The junction's potential comes from a slab of 308 atoms, with about 15 Å or more of each crystal, k-points that span 38 Å or more, a Gaussian smearing of 0.1 eV and no search for lower electronic states. Each crystal's potential comes from a bulk run of its own. The plane waves fade out smoothly around 450 eV in r²SCAN, 360 eV in PBEsol and 570 eV in LAK. The conductance per area, G, is averaged over the electrons' energies at 300 K, with the atoms at rest, and is summed over 52 inequivalent k-points in r²SCAN, on a fixed mesh of 10×10. With G₁ and G₂ the perfect crystals' ballistic conductances, the specific resistance is 1/G − (1/G₁ + 1/G₂)/2, a formula that takes the arriving electrons' directions to be randomised. 1 fΩ m² is 10⁻¹⁵ Ω m².", "adhesion": "The work of adhesion parts two materials. A bare lead is left with a perfect, pure face, for which any atoms come from or go to its bulk. Each half keeps the stack's plane lattice, and was shaken and relaxed by r²SCAN, with no search for reconstructions. The energies are single points with 16 k-points and 0.15 eV of smearing, extrapolated to none, each with a search for lower electronic states, which tries other magnetic orders in r²SCAN only. PBEsol and RPBE use r²SCAN's structures, scaled evenly to their own mean volume of the two leads."}, "checks_and_errors": {"resistance": "This method missed its lab check. On sharp joins of 27 pairs of elemental metals, the main method differed from the resistances measured in cold, mostly sputtered multilayers by a factor of 1.8 on average, with 16 too high, and several off by over threefold. A magnet counted by a quarter of the sum of its two spins' resistances. Without the 4 pairs that mix most in those samples the mean factor was 1.6. Where two pairs' measurements differ by over 75%, it ordered them rightly 83% of the time. Through a layer of h-BN it was many orders of magnitude under the one measurement, whose transferred sheet may not have been in clean contact. We found no usable measurement for a conducting liner, a residue or a compound's join. As a second code, SIESTA with TBtrans repeated 88 of our smaller junctions in PBEsol, on the same structures and by the same formula. Of those, 53 had a liner or residue, and 81 were drawn at random. It gave no result on 2 more. It hadn't finished 2 more. Our DFT code's whole resistance differed from SIESTA's by a median 1.9%, and by at most 17%.", "adhesion": "Works of adhesion missed our lab check, on 12 similar pairs, nearly all with Cu. Clean cells at 0 K differed from the measurements, most of which were made hot, by 99% of their size on average (10 too high).", "our_tests_of_these_stacks": "In 12 stacks, longer leads with refined k-points moved the resistance by under 4%, but by 9% through graphene. In eight, denser k-points moved the work by under 1%. Relaxing 4 Å more of each lead moved the work by up to 3%, and the resistance by up to 4% in six joins and by 5, 9 and 21% through three crystalline films. In 12 joins drawn at random, a search of twice the effort from another seed found a form over 0.01 J/m² lower once, by 0.02 J/m². Another orientation can change both values far more. ", "limits": "A real join is often rough, mixed or contaminated. A small repeat has no widely spaced misfit dislocations, and fixes the crystals' orientation and strain."}, "layers_in_r²SCAN": {"lower Cu": {"crystal": "fcc", "surface_cells": 19, "principal_strains_in_the_plane_percent": [1.2, 1.2], "strain_along_the_normal_percent": -0.9}, "upper Al2Ca": {"crystal": "C15", "surface_cells": 4, "principal_strains_in_the_plane_percent": [-1.2, -1.2], "strain_along_the_normal_percent": 0.6, "least_angle_between_its_closest_rows_and_those_of_the_crystal_below_deg": 23}, "atoms_added_to_the_lower_and_the_upper_lead's_perfect_face": [-2, 0]}, "resistance": {"by_method": {"r²SCAN": {"specific_resistance_fOhm_m2": 0.969, "conductance_per_fOhm_m2": 0.4499, "perfect_crystal's_ballistic_conductance_per_fOhm_m2": {"lower Cu": 1.11, "upper Al2Ca": 0.622}, "percent_of_channels_reflected": {"lower Cu": 59.5, "upper Al2Ca": 27.7}, "percent_that_must_reflect_for_want_of_a_channel_at_the_same_wavevector_of_this_cell": {"lower Cu": 44.0, "upper Al2Ca": 0.0}, "change_in_the_resistance_on_every_other_k_point_percent": 5.1}, "PBEsol": {"specific_resistance_fOhm_m2": 0.907, "conductance_per_fOhm_m2": 0.4655, "perfect_crystal's_ballistic_conductance_per_fOhm_m2": {"lower Cu": 1.11, "upper Al2Ca": 0.633}, "percent_of_channels_reflected": {"lower Cu": 58.0, "upper Al2Ca": 26.4}, "percent_that_must_reflect_for_want_of_a_channel_at_the_same_wavevector_of_this_cell": {"lower Cu": 44.0, "upper Al2Ca": 1.0}, "change_in_the_resistance_on_every_other_k_point_percent": 3.4}, "LAK": {"specific_resistance_fOhm_m2": 1.0, "conductance_per_fOhm_m2": 0.4437, "perfect_crystal's_ballistic_conductance_per_fOhm_m2": {"lower Cu": 1.11, "upper Al2Ca": 0.622}, "percent_of_channels_reflected": {"lower Cu": 60.1, "upper Al2Ca": 28.6}, "percent_that_must_reflect_for_want_of_a_channel_at_the_same_wavevector_of_this_cell": {"lower Cu": 44.0, "upper Al2Ca": 0.0}, "change_in_the_resistance_on_every_other_k_point_percent": 4.5}}, "range_across_methods_as_percent_of_their_mean": 9.7, "what_it_adds_to_a_via_of_10_by_10_nm_in_r²SCAN_ohm": 9.69, "specific_resistance_if_the_join_scattered_every_electron_at_random_from_r²SCAN's_leads_fOhm_m2": 1.25}, "adhesion": {"lower Cu | upper Al2Ca": {"work_of_adhesion_J_m2": {"r²SCAN": 2.53, "PBEsol": 2.66, "RPBE": 1.96}, "work_functions_of_the_parted_faces_in_r²SCAN_eV": {"lower half": 4.79, "upper half": 4.34}}}, "bonds_and_charges_in_r²SCAN": {"lower Cu | upper Al2Ca": {"about": "The upper Al2Ca's first layer here also takes in atoms from beneath its outermost ones, and the spacing counts from the mean height of them all.", "their_ranges_of_heights_A": [0.49, 1.89], "pairs_of_the_two_materials": {"Cu-Al": {"shortest_A": 2.33, "within_3.04_A": {"per_nm2": 47.3, "mean_A": 2.59}}, "Cu-Ca": {"shortest_A": 3.35}}, "atoms_at_the_interface": {"lower Cu": {"Cu": {"atoms": 17, "mean_bader_charge_e": -0.52}}, "upper Al2Ca": {"Al": {"atoms": 12, "mean_bader_charge_e": 0.41}}}}, "the leads' deeper relaxed planes": {"lower Cu": {"Cu": {"atoms": 38, "mean_bader_charge_e": -0.01}}, "upper Al2Ca": {"Ca": {"atoms": 8, "mean_bader_charge_e": 1.27}, "Al": {"atoms": 16, "mean_bader_charge_e": -0.6}}}, "net_bader_charge_e_per_nm2": {"lower Cu": -8.7, "upper Al2Ca": 8.7}}, "notes": ["In DFT's relaxation some atoms moved beyond the bounds that the search had kept, so a layer is partly rebuilt or mixed."], "structure": {"about": "The relaxed slab. Its first 38 atoms and its next 24 are perfect crystal, which the lower and the upper lead continue.", "cell_A": [[11.1552, 0.0, 0.0], [-5.5776, 9.6607, 0.0], [0.0, 0.0, 33.0]], "atoms_A": [["Cu", 0.294, 8.983, 8.547], ["Cu", 2.348, 7.457, 8.547], ["Cu", 4.403, 5.932, 8.547], ["Cu", 6.458, 4.407, 8.547], ["Cu", 8.513, 2.881, 8.547], ["Cu", -0.587, 1.356, 8.547], ["Cu", -4.11, 9.491, 8.547], ["Cu", -2.055, 7.966, 8.547], ["Cu", 0.0, 6.44, 8.547], ["Cu", 2.055, 4.915, 8.547], ["Cu", 4.11, 3.39, 8.547], ["Cu", 6.165, 1.864, 8.547], ["Cu", 8.22, 0.339, 8.547], ["Cu", 4.697, 8.474, 8.547], ["Cu", 6.752, 6.949, 8.547], ["Cu", -2.348, 5.424, 8.547], ["Cu", -0.294, 3.898, 8.547], ["Cu", 1.761, 2.373, 8.547], ["Cu", 3.816, 0.847, 8.547], ["Cu", 1.761, 8.813, 6.5], ["Cu", 3.816, 7.288, 6.5], ["Cu", 5.871, 5.763, 6.5], ["Cu", 7.926, 4.237, 6.5], ["Cu", -1.174, 2.712, 6.5], ["Cu", 0.881, 1.186, 6.5], ["Cu", -2.642, 9.322, 6.5], ["Cu", -0.587, 7.796, 6.5], ["Cu", 1.468, 6.271, 6.5], ["Cu", 3.523, 4.746, 6.5], ["Cu", 5.578, 3.22, 6.5], ["Cu", 7.633, 1.695, 6.5], ["Cu", 9.687, 0.169, 6.5], ["Cu", 6.165, 8.305, 6.5], ["Cu", -2.936, 6.779, 6.5], ["Cu", -0.881, 5.254, 6.5], ["Cu", 1.174, 3.729, 6.5], ["Cu", 3.229, 2.203, 6.5], ["Cu", 5.284, 0.678, 6.5], ["Ca", 5.939, 7.662, 22.95], ["Ca", 0.362, 7.662, 22.95], ["Ca", 3.15, 2.832, 22.95], ["Ca", 8.728, 2.832, 22.95], ["Al", 0.362, 4.442, 23.529], ["Al", 5.939, 4.442, 23.529], ["Al", 3.15, 9.272, 23.529], ["Al", -2.427, 9.272, 23.529], ["Ca", 3.15, 6.052, 24.109], ["Ca", -2.427, 6.052, 24.109], ["Ca", 0.362, 1.222, 24.109], ["Ca", 5.939, 1.222, 24.109], ["Al", -1.033, 3.637, 25.848], ["Al", 4.545, 3.637, 25.848], ["Al", 1.756, 8.467, 25.848], ["Al", -3.822, 8.467, 25.848], ["Al", 1.756, 3.637, 25.848], ["Al", 7.334, 3.637, 25.848], ["Al", 4.545, 8.467, 25.848], ["Al", -1.033, 8.467, 25.848], ["Al", 0.362, 6.052, 25.848], ["Al", 5.939, 6.052, 25.848], ["Al", 8.728, 1.222, 25.848], ["Al", 3.15, 1.222, 25.848], ["Cu", -0.488, 1.259, 14.626], ["Cu", -4.031, 9.44, 14.641], ["Cu", -2.377, 5.563, 14.698], ["Cu", 0.074, 6.424, 14.617], ["Cu", 4.093, 3.369, 14.599], ["Cu", 6.112, 1.847, 14.648], ["Cu", 8.222, 0.437, 14.857], ["Cu", 4.663, 8.491, 14.653], ["Cu", 6.566, 6.922, 14.515], ["Cu", -0.371, 3.875, 14.95], ["Cu", 1.958, 4.895, 14.73], ["Cu", 3.799, 0.815, 14.732], ["Cu", -2.061, 7.993, 14.822], ["Cu", 2.438, 7.57, 14.645], ["Cu", 4.33, 5.809, 14.608], ["Cu", 6.5, 4.383, 15.003], ["Cu", 8.528, 2.902, 14.668], ["Cu", -2.628, 9.297, 12.622], ["Cu", -0.597, 7.8, 12.666], ["Cu", 1.486, 6.271, 12.618], ["Cu", 3.468, 4.719, 12.582], ["Cu", 5.578, 3.222, 12.639], ["Cu", 7.629, 1.711, 12.637], ["Cu", 9.648, 0.171, 12.635], ["Cu", 6.139, 8.325, 12.566], ["Cu", -2.951, 6.8, 12.625], ["Cu", -0.903, 5.232, 12.677], ["Cu", 1.119, 3.713, 12.706], ["Cu", 3.198, 2.174, 12.626], ["Cu", 5.273, 0.663, 12.635], ["Cu", 1.75, 8.85, 12.67], ["Cu", 3.824, 7.276, 12.597], ["Cu", 5.831, 5.696, 12.586], ["Cu", 7.891, 4.259, 12.686], ["Cu", -1.184, 2.71, 12.653], ["Cu", 0.893, 1.176, 12.601], ["Cu", -1.174, 9.145, 10.585], ["Cu", 0.874, 7.635, 10.605], ["Cu", 2.923, 6.1, 10.566], ["Cu", 4.968, 4.556, 10.567], ["Cu", 7.039, 3.061, 10.594], ["Cu", 9.087, 1.531, 10.588], ["Cu", 11.134, 0.007, 10.568], ["Cu", -3.528, 8.135, 10.573], ["Cu", -1.468, 6.608, 10.599], ["Cu", 0.571, 5.081, 10.607], ["Cu", 2.605, 3.546, 10.59], ["Cu", 4.686, 2.03, 10.589], ["Cu", 6.746, 0.516, 10.592], ["Cu", 3.216, 8.646, 10.589], ["Cu", 5.277, 7.108, 10.568], ["Cu", 7.334, 5.593, 10.588], ["Cu", -1.778, 4.071, 10.608], ["Cu", 0.278, 2.548, 10.596], ["Cu", 2.343, 1.006, 10.575], ["Al", 4.633, 6.977, 16.662], ["Al", -1.035, 6.747, 16.712], ["Al", 1.755, 2.358, 14.876], ["Al", 7.319, 2.052, 16.727], ["Al", -3.712, 6.866, 16.672], ["Al", 1.629, 6.658, 16.651], ["Al", 4.61, 2.121, 16.656], ["Al", -1.139, 2.09, 16.727], ["Al", -5.303, 9.363, 16.667], ["Al", 0.307, 8.971, 14.904], ["Al", 3.334, 4.486, 16.665], ["Al", -2.464, 4.362, 16.762], ["Ca", -2.394, 9.347, 17.991], ["Ca", 3.023, 9.227, 18.109], ["Ca", 5.946, 4.506, 18.309], ["Ca", 0.41, 4.365, 18.225], ["Al", 3.149, 6.076, 18.873], ["Al", -2.413, 6.057, 18.937], ["Al", 0.307, 1.201, 18.901], ["Al", 5.912, 1.257, 18.903], ["Ca", 5.958, 7.708, 19.475], ["Ca", 0.339, 7.627, 19.516], ["Ca", 3.177, 2.831, 19.511], ["Ca", 8.72, 2.81, 19.536], ["Al", 1.758, 5.235, 21.204], ["Al", 7.329, 5.254, 21.225], ["Al", 10.124, 0.411, 21.184], ["Al", 4.53, 0.407, 21.19], ["Al", 4.55, 5.256, 21.216], ["Al", -1.024, 5.241, 21.223], ["Al", 1.771, 0.423, 21.197], ["Al", 7.329, 0.396, 21.202], ["Al", 3.144, 7.671, 21.189], ["Al", -2.422, 7.674, 21.206], ["Al", 0.375, 2.83, 21.202], ["Al", 5.934, 2.821, 21.198]]}, "run_times": ["r²SCAN relaxation of a bulk crystal, in our DFT code (1 atoms): 5 s on 8 vCPUs (AMD EPYC).", "r²SCAN relaxation of a bulk crystal, in our DFT code (6 atoms): 6 s on 16 vCPUs (AMD EPYC).", "r²SCAN relaxation of the bulk crystals on their common plane lattice, in our DFT code (6 atoms): 19 s on 16 vCPUs (AMD EPYC).", "search for the stack's forms with the learned potentials PET-MAD-XS and PET-MAD, 2 runs (155 atoms): 548 to 622 s each on 16 vCPUs (AMD EPYC).", "r²SCAN relaxation of the stack, in our DFT code, 5 runs (153 to 155 atoms): 92 to 757 s each on 32 vCPUs (AMD EPYC, Intel Xeon).", "r²SCAN single point of a strained bulk crystal, in our DFT code (1 atoms): 12 s on 16 vCPUs (AMD EPYC).", "r²SCAN single point, in our DFT code (153 atoms): 60 s on one H100.", "r²SCAN relaxation of one of the parted halves, in our DFT code, 2 runs (60 to 95 atoms): 58 to 121 s each on 16 vCPUs (AMD EPYC, Intel Xeon).", "r²SCAN single point, in our DFT code, 2 runs (60 to 95 atoms): 326 to 2,609 s each on 16 vCPUs (Intel Xeon).", "PBEsol relaxation of a bulk crystal, in our DFT code (1 atoms): 5 s on 8 vCPUs (AMD EPYC).", "PBEsol relaxation of a bulk crystal, in our DFT code (6 atoms): 12 s on 16 vCPUs (Intel Xeon).", "PBEsol single point, in our DFT code, 2 runs (60 to 95 atoms): 119 to 614 s each on 16 vCPUs (Intel Xeon, Intel Xeon 6975P-C).", "RPBE relaxation of a bulk crystal, in our DFT code (1 atoms): 5 s on 8 vCPUs (AMD EPYC).", "RPBE relaxation of a bulk crystal, in our DFT code (6 atoms): 23 s on 16 vCPUs (Intel Xeon).", "RPBE single point, in our DFT code, 2 runs (60 to 95 atoms): 176 to 1,099 s each on 16 vCPUs (Intel Xeon, Intel Xeon Platinum 8488C).", "PBEsol single point, in our DFT code (153 atoms): 31 s on one H100.", "RPBE single point, in our DFT code (153 atoms): 34 s on one H100.", "PBEsol single point of a strained bulk crystal, in our DFT code (1 atoms): 24 s on 16 vCPUs (Intel Xeon).", "RPBE single point of a strained bulk crystal, in our DFT code (1 atoms): 10 s on 16 vCPUs (AMD EPYC).", "r²SCAN transmission in our DFT code (308 atoms): 181 s on one H100.", "PBEsol transmission in our DFT code (308 atoms): 128 s on one H100.", "LAK transmission in our DFT code (308 atoms): 365 s on one H100."]}